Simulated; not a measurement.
{"formula": "Bi3IrS6", "space_group": "P2_1/m", "property": "electric field gradients and quadrupole couplings", "method": {"name": "r²SCAN+rVV10", "program": "dft", "known_error": "These runs use's own PAW data, which differ from the ground state's."}, "notes": ["Spin–orbit coupling is left out, which can move the gradients at and beside Bi and Ir. In our tests it moved some heavy elements' by next to nothing, and Bi's in Bi₂Se₃ by over half.", "The remaining notes are on the crystal's structure and ground state.", "Without spin–orbit coupling, the gap in r²SCAN+rVV10 of a compound of Pb, Bi or Po can be far wider than the real one, as it is in PbTe and Bi₂Te₃.", "With spin–orbit coupling a gap in r²SCAN+rVV10 is usually too narrow, so it needn't be nearer the real one than the gap without."], "structure": {"cell": {"a": 9.532, "b": 3.801, "c": 13.475, "beta": 102.22}, "sites": [["Bi", "2e", 0.1186, 0.25, 0.1289], ["Bi", "2e", 0.3535, 0.25, 0.8883], ["Bi", "2e", 0.6385, 0.25, 0.4267], ["Ir", "2e", 0.0184, 0.25, 0.6138], ["S", "2e", 0.1158, 0.25, 0.4683], ["S", "2e", 0.4403, 0.25, 0.0931], ["S", "2e", 0.486, 0.25, 0.6886], ["S", "2e", 0.8448, 0.25, 0.0459], ["S", "2e", 0.8367, 0.25, 0.3177], ["S", "2e", 0.8725, 0.25, 0.7346]], "relaxed_in": "r²SCAN+rVV10", "starting_structure": "a calculated one from the Alexandria database"}, "values": {"sites": {"Bi1": {"Vzz_1e21_V_per_m2": 11.6, "asymmetry": 0.72, "Vzz_axis": "at 17° to its shortest bond (to S)", "isotope": "209Bi", "quadrupole_coupling_size_MHz": 118, "highest_NQR_line_MHz": 18.8}, "Bi2": {"Vzz_1e21_V_per_m2": -14.7, "asymmetry": 0.64, "Vzz_axis": "at 32° to its shortest bond (to S)", "isotope": "209Bi", "quadrupole_coupling_size_MHz": 150, "highest_NQR_line_MHz": 24.1}, "Bi3": {"Vzz_1e21_V_per_m2": -31.6, "asymmetry": 0.06, "Vzz_axis": "at 69° to its shortest bond (to S)", "isotope": "209Bi", "quadrupole_coupling_size_MHz": 322, "highest_NQR_line_MHz": 53.7}, "Ir": {"Vzz_1e21_V_per_m2": -12.2, "asymmetry": 0.59, "isotope": "191Ir", "quadrupole_coupling_size_MHz": 240, "highest_NQR_line_MHz": 127}, "S1": {"Vzz_1e21_V_per_m2": -4.55, "asymmetry": 0.39, "isotope": "33S", "quadrupole_coupling_size_MHz": 7.64, "highest_NQR_line_MHz": 3.91}, "S2": {"Vzz_1e21_V_per_m2": 4.77, "asymmetry": 0.35, "isotope": "33S", "quadrupole_coupling_size_MHz": 8.01, "highest_NQR_line_MHz": 4.08}, "S3": {"Vzz_1e21_V_per_m2": -11.4, "asymmetry": 0.34, "isotope": "33S", "quadrupole_coupling_size_MHz": 19.1, "highest_NQR_line_MHz": 9.73}, "S4": {"Vzz_1e21_V_per_m2": 7.85, "asymmetry": 0.36, "isotope": "33S", "quadrupole_coupling_size_MHz": 13.2, "highest_NQR_line_MHz": 6.73}, "S5": {"Vzz_1e21_V_per_m2": -7.27, "asymmetry": 0.43, "isotope": "33S", "quadrupole_coupling_size_MHz": 12.2, "highest_NQR_line_MHz": 6.29}, "S6": {"Vzz_1e21_V_per_m2": -10.1, "asymmetry": 0.39, "isotope": "33S", "quadrupole_coupling_size_MHz": 17.0, "highest_NQR_line_MHz": 8.7}}}, "ground_state": {"method": "r²SCAN+rVV10", "program": "dft", "energy_above_hull_meV_per_atom": 79, "magnetic_order": "none"}, "notes_on_the_results": {"notes": ["The gradients are for atoms at rest. Vzz is the tensor's principal value of largest size. A coupling is the size of eQVzz/h, for the isotope's tabulated quadrupole moment Q (Stone, IAEA, INDC(NDS)-0833, 2021, and for Bi arXiv:2503.19488). A site's number counts its element's sites in the structure's order.", "By Löwdin's projections in the DFT code, Bi1's p orbital along the axis of Vzz holds 0.71 electrons, and the two across it 0.77 each on average; Bi2's p orbital along the axis of Vzz holds 0.77 electrons, and the two across it 0.71 each on average; Bi3's p orbital along the axis of Vzz holds 0.89 electrons, and the two across it 0.75 each on average. These counts move charge from anions to cations, so they compare only between sites with like neighbours, and to about 0.03 electron. In our tests an imbalance of under 0.2 electron followed the gradient poorly.", "The gradient at Ir is less sure than the known error says."]}, "run_times": {"this_property": ["r²SCAN+rVV10 single point with electric field gradients (20 atoms, 84 k-points): 32 s on 4 vCPUs (Intel Xeon).", "r²SCAN+rVV10 single point (20 atoms, 84 k-points): 18 s on 16 vCPUs (AMD EPYC).", "Together these used 6.9 vCPU-minutes."]}}